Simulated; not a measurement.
{"formula": "PaIBr6", "space_group": "C2/m", "property": "spin–orbit splittings at the band edges", "method": {"name": "r²SCAN with spin–orbit coupling", "program": "dft", "known_error": "In our tests on 11 semiconductors with no atom heavier than tellurium, r²SCAN's split-off energies were typically 5% under the measured ones (in Carrier and Wei, arXiv:cond-mat/0403409), while its gaps are usually too narrow, and its spin splittings have had only one test against measurement (Sakano et al., arXiv:1205.3005)."}, "notes": ["The bands, and so the gap, were made self-consistent with spin–orbit coupling, with no atom moved.", "The crystal has an inversion, which with time reversal keeps every level twofold, so no band's spins are split.", "Coordinates of k are in the reciprocal axes of the conventional cell.", "The remaining notes are on the crystal's structure and ground state.", "Few compounds of Pa have been made, so a missing competing phase is likelier than usual.", "Where empty 5f levels set the gap, that in r²SCAN+rVV10 can be far narrower than a hybrid functional's, and we haven't tested it against measurement.", "With spin–orbit coupling a gap in r²SCAN+rVV10 is usually too narrow, so it needn't be nearer the real one than the gap without."], "values": {"r²SCAN_gap_without_the_coupling_eV": 1.72, "r²SCAN_gap_with_the_coupling_eV": 1.53, "valence_top_at": "near k = (0.44, 0, −0.48)", "conduction_bottom_at": "near k = (0.54, 0.02, −0.52)", "valence_spin_splitting_meV": 0, "valence_spin_splitting_coefficient_α_eV_Å": 0, "conduction_spin_splitting_meV": 0, "conduction_spin_splitting_coefficient_α_eV_Å": 0}, "structure": {"cell": {"a": 6.973, "b": 11.358, "c": 8.564, "beta": 110.77}, "sites": [["Pa", "2a", 0, 0, 0], ["I", "2d", 0, 0.5, 0.5], ["Br", "4i", 0.4329, 0, 0.1689], ["Br", "8j", 0.0459, 0.1639, 0.7938]], "relaxed_in": "r²SCAN+rVV10", "starting_structure": "a calculated one from the Alexandria database"}, "ground_state": {"method": "r²SCAN+rVV10", "program": "dft", "energy_above_hull_meV_per_atom": 38, "magnetic_order": "none"}, "notes_on_the_results": {"notes": ["Without the coupling, neither edge is a threefold level that lies clear of the other bands, so no split-off energy is given."]}, "run_times": {"this_property": ["r²SCAN single point, 2 runs (8 atoms): 19 s (32 k-points) and 24 s (135 k-points) on 4 vCPUs (Intel Xeon).", "r²SCAN single point with band energies (8 atoms, 32 k-points, bands at 90 k-points): 13 s on 16 vCPUs (Intel Xeon).", "r²SCAN single point with band energies, 2 runs (8 atoms, 32 k-points): 24 s (bands at 20 k-points) and 33 s (bands at 48 k-points) on 4 vCPUs (Intel Xeon).", "r²SCAN+SOC single point with band energies (8 atoms, 32 k-points, with a search for the band edges over many further k-points): 17 s on 16 vCPUs (Intel Xeon).", "Together these used 15 vCPU-minutes."]}}